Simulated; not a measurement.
{"formula": "CeTm4N5", "space_group": "I4/m", "property": "band gap", "method": {"name": "HSE06, without phonons or spin–orbit coupling", "program": "our DFT code", "known_error": "In our tests HSE06 closed several narrow gaps, of up to 0.3 eV, and an optical one of 0.75 eV. A zero can also be false where the real crystal has a lower symmetry."}, "notes": ["The calculation keeps the crystal's symmetry, so it could miss a gap that needs orbitals or charges to order, or atoms to pair.", "The remaining notes are on the crystal's structure and ground state.", "Tm is calculated as trivalent, with its 4f electrons held in the core, so their moment and levels are left out. Its PAW file is pslibrary's, regenerated with an added f projector that was set by agreement with VASP.", "r²SCAN leaves the 4f electron of trivalent Ce at the Fermi level, which can make an insulator a metal. A partly filled 4f shell has several states in r²SCAN, and a calculation can end in one that is up to 0.1 eV per atom above the lowest."], "caution": "Some of these results are doubtful; see the notes after them.", "structure": {"cell": {"a": 7.652, "c": 4.835}, "sites": [["Ce", "2a", 0, 0, 0], ["Tm", "8h", 0.1973, 0.4, 0], ["N", "2b", 0, 0, 0.5], ["N", "8h", 0.1001, 0.6961, 0]], "relaxed_in": "r²SCAN", "starting_structure": "a calculated one from the Alexandria database"}, "values": {"band_gap_eV": 0.0}, "ground_state": {"method": "r²SCAN", "program": "our DFT code", "energy_above_hull_meV_per_atom": 33, "band_gap_eV": 0.0, "magnetic_order_without_the_4f_moments_of_Tm": "ferromagnetic", "kind_of_order_is_decided_in_this_method": false}, "notes_on_the_results": {"notes": ["HSE06 loses the moments that r²SCAN has, so its result is for a state without any.", "The remaining notes are on the crystal's structure and ground state.", "The magnetic order is undecided, since the lowest states are too close to rank with confidence. DFT often gives a metal weak moments, outside its 4f shells, that the real one lacks, so this one's may not be real. In the real crystal, ordered 4f spins can induce such weak moments, and set their order."]}, "run_times": {"this_property": ["Our DFT code, HSE06 single point with band energies (10 atoms, 6×6×6 k-mesh, bands at 4 k-points, spin-polarised): 5.1 min on 16 vCPUs (AMD EPYC).", "Our DFT code, PBEsol+U single point (10 atoms, 3×3×3 k-mesh, spin-polarised): 8 s on 4 vCPUs (Intel Xeon).", "Our DFT code, HSE06 single point (10 atoms, 6×6×6 k-mesh, spin-polarised): 2.8 min on 16 vCPUs (Intel Xeon).", "Together these used 2.1 vCPU-hours."]}}